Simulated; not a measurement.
{"formula": "Pd2MnSb", "space_group": "Fm-3m", "property": "magnetic moments under pressure", "method": {"name": "r²SCAN, from cells of slightly less and more volume with the shape and atoms relaxed, at 0 K", "program": "dft", "known_error": "In our tests of r²SCAN on three strongly magnetic metals, the net moment's fall with pressure was within 12% of the measured one in two of them, but three times too small in YFe₂, and in 29 crystals whose d ln m/d ln V was 1 or more, another meta-GGA found no magnetic order in half, and typically differed by a factor of two in the rest."}, "notes": ["The values leave out spin–orbit coupling.", "The remaining notes are on the crystal's structure and ground state.", "r²SCAN can give a metal moments that are too large, or that the real one lacks, and can choose the wrong order."], "caution": "Some of these results are doubtful; see the notes after them.", "structure": {"cell": {"a": 6.439}, "sites": [["Pd", "8c", 0.25, 0.25, 0.25], ["Mn", "4a", 0, 0, 0], ["Sb", "4b", 0.5, 0.5, 0.5]], "relaxed_in": "r²SCAN", "starting_structure": "a measured one from the Crystallography Open Database"}, "values": {"log_moment_slope_with_log_volume": 0.25, "hydrostatic_bulk_modulus_GPa": 132}, "ground_state": {"method": "r²SCAN", "program": "dft", "energy_above_hull_meV_per_atom": 40, "magnetic_order": "ferromagnetic"}, "notes_on_the_results": {"notes": ["With 2% less and more volume (steps of 0.02 in ln V), and the shape and atoms relaxed, in the same magnetic order, the pressure changes by +2.79 and −2.50 GPa, which is a bulk modulus of 132 GPa.", "The integral of the spin density's size, which is 1.18 μB per atom, changes by −0.49% when squeezed and by +0.50% when stretched, so d ln m/d ln V is 0.25. The net moment changes by −0.008 and +0.008 μB per formula unit.", "Its elastic constants didn't settle whether the structure is mechanically stable, and these results are for it with its symmetry kept."]}, "run_times": {"this_property": ["r²SCAN relaxation in a fixed cell, 3 runs (4 atoms, 15×15×15 k-mesh, spin-polarised, 1 step): 6 to 7 s each on 16 vCPUs (AMD EPYC), summing to 20 s."]}}